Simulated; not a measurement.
{"formula": "NbCuGe", "space_group": "P4/nmm", "property": "Bader charges", "method": {"name": "r²SCAN, with Bader's analysis of the density", "program": "our DFT code", "known_error": "In our tests on over 100 crystals, our DFT code's and VASP's mean charges of an element differed by 0.01 e in the median, and by about 0.3 e at most, in perchlorates, where our DFT code's match a calculation with all the electrons."}, "notes": ["A Bader charge is not an oxidation state: in a salt it's usually smaller, and in an alloy it also counts how the atoms share the space.", "Our own script averages the atoms' charges, and gives any maximum of the density on a bond between two like atoms of a non-metal or metalloid to those atoms.", "Electrons between the atoms, as in an electride, count as an atom's unless the density has a maximum there."], "values": {"mean_charges_e": {"Nb": 0.93, "Cu": -0.09, "Ge": -0.84}, "mean_basin_volumes_Å3": {"Nb": 15.5, "Cu": 11.9, "Ge": 16.8}}, "structure": {"origin_choice": 2, "cell": {"a": 3.611, "c": 6.776}, "sites": [["Nb", "2c", 0.25, 0.25, 0.3659], ["Cu", "2a", 0.75, 0.25, 0], ["Ge", "2c", 0.25, 0.25, 0.7572]], "relaxed_in": "r²SCAN", "starting_structure": "a calculated one from the Open Quantum Materials Database"}, "ground_state": {"method": "r²SCAN", "program": "our DFT code", "energy_above_hull_meV_per_atom": 0, "magnetic_order": "none"}, "run_times": {"this_property": ["Our DFT code, r²SCAN single point with Bader charges (6 atoms, 968 k-points): 20 s on 4 vCPUs (AMD EPYC)."]}}